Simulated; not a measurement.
{"formula": "Pu2ClF4", "space_group": "R-3m", "property": "plasma frequency and Fermi velocity", "method": {"name": "r²SCAN+U (U = 1 eV on Pu)", "program": "The DFT code and BoltzTraP2 26.3.1", "known_error": "In our tests on 28 metals, its plasma frequencies missed the measured ones by 13% in the median and were mostly too high, most of all in the magnets Fe and FeSn, at 1.7 and 2.6 times the measured."}, "notes": ["BoltzTraP2 interpolated the bands from 1278 irreducible k-points. The sums over the Fermi surface are at 300 K, without spin–orbit coupling, averaged over magnetic domains. The plasma frequency is Drude's, unscreened. All electrons are taken to have one mean free path λ, which isn't calculated. Correlations that make electrons heavier are left out.", "In reality an actinide's 5f bands are much changed by spin–orbit coupling and by correlation, which are left out, so these figures are only a rough guide wherever those bands reach the Fermi level.", "These figures depend on the U, and this method can leave a real Mott insulator metallic.", "These are the figures of the magnetic order that is given, and can change much with that order.", "The remaining notes are on the crystal's structure and ground state.", "The ground state's moments on plutonium are the spins alone, without the orbital moments that spin–orbit coupling brings. The real moments on plutonium, and their order, may be quite different, and in many such metals they vanish.", "r²SCAN+U can choose the wrong magnetic order, or give one to a crystal that really has none."], "caution": "Some of these results are doubtful; see the notes after them.", "values": {"plasma_frequency_eV": 0.37, "rms_fermi_velocity_1e5_m_per_s": 0.31, "resistivity_times_mean_free_path_1e-16_ohm_m2": 130, "lowest_plasma_frequency_eV": 0.16, "highest_plasma_frequency_eV": 0.6, "resistivity_times_mean_free_path_along_best_axis_1e-16_ohm_m2": 54.4, "resistivity_times_mean_free_path_along_worst_axis_1e-16_ohm_m2": 431, "spin_polarisation_of_current_percent": 100}, "structure": {"cell": {"a": 4.163, "c": 23.161}, "sites": [["Pu", "6c", 0, 0, 0.2405], ["Cl", "3a", 0, 0, 0], ["F", "6c", 0, 0, 0.1364], ["F", "6c", 0, 0, 0.4206]], "relaxed_in": "r²SCAN+U (U = 1 eV on Pu)", "starting_structure": "a calculated one from the Alexandria database"}, "ground_state": {"method": "r²SCAN+U", "program": "dft", "energy_above_hull_meV_per_atom": 0, "magnetic_order": "ferromagnetic", "kind_of_order_is_decided_in_this_method": false}, "notes_on_the_results": {"notes": ["The plasma frequency is 0.16 eV in the ab plane and 0.60 along c, with a root mean square of 0.37.", "The resistivity times λ is 431 × 10⁻¹⁶ Ω m² in the ab plane and 54.4 along c, with a harmonic mean of 130.", "The mean plasma frequency is 0.37 eV for the majority spin and 0.00 eV for the minority spin, which add in squares. In these sums the two spins have 0.91 and 0.00 states per eV and atom. With one relaxation time, the current's spin polarisation is 100%, in favour of the majority spin.", "A plasma frequency under 0.2 eV may be mostly the k-mesh's noise.", "The remaining notes are on the crystal's structure and ground state.", "The lowest calculated mixture of competing phases rests on the fitted energy of Pu, with which that metal's compounds can be off by 1 eV for each of its atoms. Alloys and other metal-rich compounds of Pu are left out in r²SCAN+U, and one of them might lower the mixture.", "The magnetic order is undecided, since the lowest states are too close to rank with confidence.", "In its magnetic order, a distortion strains the crystal by up to 0.9% and shifts atoms by up to 0.05 Å, which is averaged out in the structure that is given.", "The crystal comes out as a metal with its U, which suits insulators: a U favours moments, and an order of charges or orbitals that would open a gap can be missed."]}, "run_times": {"this_property": ["r²SCAN+U single point with band energies, 5 runs (7 atoms, 768 k-points, spin-polarised): from 44 s (bands at 320 k-points) to 92 s (bands at 1,278 k-points) on 16 vCPUs (AMD EPYC), summing to 5.4 min.", "BoltzTraP2, band interpolation and Boltzmann transport, 3 runs (7 atoms, 2 bands): from 2 s (168 irreducible k-points) to 6 s (1,278 irreducible k-points) on 4 vCPUs, summing to 10 s.", "Together these used 87 vCPU-minutes."]}}